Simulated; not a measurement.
{"formula": "InAl2As3", "space_group": "Cc", "property": "point defect", "of": {"defect": "Mg on In's site"}, "method": {"name": "DD-RSH-CAM supercell at one k-point, with the atoms held where r²SCAN+rVV10 left them after a search in PBEsol, and corrected for its size", "program": "VASP 6.6.1, with our DFT code for the band gap and the permittivities, and pydefect 0.10.1 for the correction", "known_error": "Four deep acceptors' levels were 0.4 to 1.2 eV deeper than measured."}, "notes": ["Charges from +1 to −1 were calculated, in a supercell of 48 atoms whose images lie 10.8 Å apart. There, at one mean-value k-point, away from Γ, VASP relaxed six defect structures with PBEsol, and then, with r²SCAN+rVV10, the best at each charge that the defect held. A relaxation stops, often at its first step in the second functional, once it is predicted to gain under 4 meV more in the first or 8 meV in the second, and that gain is counted. One that runs out of steps may have up to 50 meV left. The size correction (after Kumagai and Oba) uses a static permittivity of 11.4 to 11.6 by axis.", "Only the nearest neighbours are listed, so longer bonds may be left out.", "A shallow level's depth isn't the hybrid's own, since the model takes its mass and permittivity from the study in r²SCAN.", "The remaining notes are on the crystal's structure and ground state.", "The gap in r²SCAN+rVV10 is typically 20 to 30% too narrow, by our tests."], "caution": "Some of these results are doubtful; see the notes after them.", "values": {"host_band_gap_eV": 2.17, "stable_charges": [0, -1], "transition_levels": [{"charges": "0/-1", "above_valence_band_eV": 0.04, "below_conduction_band_eV": 2.13, "kind": "shallow acceptor"}]}, "structure": {"cell": {"a": 7.094, "b": 12.304, "c": 7.09, "beta": 109.35}, "sites": [["In", "4a", 0, 0.0862, 0], ["Al", "4a", 0.0007, 0.2534, 0.5007], ["Al", "4a", 0.0006, 0.4172, 1], ["As", "4a", 0.1075, 0.4178, 0.3675], ["As", "4a", 0.1329, 0.2605, 0.8693], ["As", "4a", 0.1367, 0.0926, 0.3901]], "relaxed_in": "r²SCAN+rVV10", "starting_structure": "a calculated one from the Alexandria database"}, "ground_state": {"method": "r²SCAN+rVV10", "program": "our DFT code", "energy_above_hull_meV_per_atom": 3, "magnetic_order": "none"}, "notes_on_the_results": {"notes": ["VASP then ran DD-RSH-CAM on two of the defect's structures and on the perfect cell, with the atoms held. Those are the states that were stable in r²SCAN or might become so, and the hybrid hasn't tested any other charge. The valence-band top is the perfect cell's highest level, moved by r²SCAN's step from its k-point to the true top, and the gap of 2.2 eV is DD-RSH-CAM's by our DFT code. DD-RSH-CAM's share of exact exchange falls from 100% at short range to 11% at long range, which is the inverse of the crystal's electronic permittivity, and is half way between at 0.4 Å.", "As the Fermi level rises through the gap, the defect's charge goes from 0 to −1. (0/−1) is shallow: no deeper state of its hole was found, and a hydrogen-like model with a calculated band mass of 0.42 free-electron masses binds it by roughly 0.043 eV. No positive state was found to be stable in the gap.", "Counting from the valence-band top, the study from r²SCAN+rVV10's energies, in HSE06's gap of 2.0 eV, has (0/−1) shallow, about 0.043 eV from the valence-band top by a hydrogen-like model.", "At a charge of −1, it has 4 As at 2.57 Å, where In had 4 As at 2.62 Å.", "In DD-RSH-CAM some of the charge is in a band at a charge of 0, so that state is left out.", "These further numbers aren't settled. A state at a charge of 0 isn't counted, since some of the charge is in a band. If it is counted, then by DD-RSH-CAM's own states, at 0 and −1, (0/−1) lies 0.33 eV above the valence-band top. The energy of so spread a hole depends on the cell. At its one k-point, the perfect crystal's highest filled level lies 0.07 eV below the valence-band top, and the hole gains up to 0.19 eV by exchange with itself."]}, "run_times": {"this_property": ["Our DFT code, r²SCAN DFPT permittivity and Born charges with their ground state (12 atoms, 60 k-points, 6×6×6 k-mesh for the density and further k-points of its own for the field's response): 7 s on one H100 GPU.", "Our DFT code, RPA@r²SCAN dielectric matrix at one q-point with its ground state (12 atoms, 3 k-points, 1,218 empty bands, 150 eV screening cutoff): 51 s on 16 vCPUs (Intel Xeon).", "Our DFT code, DD-RSH-CAM single point (12 atoms, 36 k-points): 1.9 min on 16 vCPUs (AMD EPYC).", "Our DFT code, DD-RSH-CAM's screened stand-in single point with band energies (12 atoms, 36 k-points, bands at 2 k-points): 1.9 min on 16 vCPUs (AMD EPYC).", "Our DFT code, r²SCAN single point, 2 runs (12 atoms): 22 s (36 k-points) and 24 s (135 k-points) on 4 vCPUs.", "Our DFT code, r²SCAN single point with band energies, 3 runs (12 atoms): from 26 s (4×4×4 k-mesh, bands at 4 k-points) to 30 s (36 k-points, bands at 64 k-points) on 4 vCPUs (Intel Xeon), summing to 83 s.", "Our DFT code, HSE06 single point with band energies (12 atoms, 36 k-points, bands at 2 k-points): 85 s on 16 vCPUs (AMD EPYC).", "Our DFT code, r²SCAN DFPT Γ-point phonons, permittivity and Born charges with their ground state (12 atoms, 60 k-points, 6×6×6 k-mesh for the density and further k-points of its own for the field's response): 10 min on 4 vCPUs (Intel Xeon 6975P-C).", "pydefect, finite-size charge corrections, 6 runs: 2 to 3 s each on 4 vCPUs, summing to 17 s.", "Its runs, timed or not, include those on the perfect crystal, and the semilocal search for the defect's structures."]}}